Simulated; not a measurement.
{"formula": "VMn2NiP2", "space_group": "Pmc2_1", "property": "magnetic ground state among collinear orders", "method": {"name": "r²SCAN", "program": "dft", "known_error": "On metals of V to Ni other than oxides and halides in our tests, it told rightly whether a magnet has a net moment or is an antiferromagnet in 82 of 96, made strong magnets' net moments 14% too large on average, and gave moments to 13 of 22 that have no magnetic order. Its competing phases and elements may have used any of our builds. Put on one zero, their energies agreed within 0.13 meV per atom in nine of ten, but about one magnetic run in fifty ended in another state."}, "notes": ["The moments are spins alone, and a site's is that within a sphere whose radius is about 0.4 of its atom's shortest bond.", "A label such as Mn1 counts that element's sites, in the structure's order.", "Plain r²SCAN's moments in the antiferromagnetic metals that we tested were about right where the measured ones are large, but 1 to 2 μB too high where those are about 2 μB or less. Plain r²SCAN also gives moments, small or large, to many metals that have no magnetic order.", "r²SCAN's large moments on Mn made several metals' volumes over 5% too large in our tests."], "caution": "Some of these results are doubtful; see the notes after them.", "values": {"magnetic_order": "antiferromagnetic", "kind_of_order_is_decided_in_this_method": true, "net_moment_μB_per_formula_unit": 0.0, "site_moments_μB": {"V": [1.53, -1.53], "Mn1": [2.26, -2.26], "Mn2": [3.53, -3.53], "Ni": [0.04, -0.04], "P1": [0.04, -0.04]}, "list_of_orders": [{"order": "spins opposed in all of the Mn1–V pairs at 2.74 Å, half of the Mn1–Mn2 pairs at 2.75 Å, all of the Mn2–Mn2 pairs at 3.18 Å and all of the Mn1–Mn1 pairs at 3.98 Å", "energy_meV_per_magnetic_atom": -71}, {"order": "the ground state's order (spins opposed in all of the Mn1–V pairs at 2.74 Å, half of the Mn1–Mn2 pairs at 2.75 Å, none of the Mn2–Mn2 pairs at 3.18 Å and all of the Mn1–Mn1 pairs at 3.98 Å)", "energy_meV_per_magnetic_atom": -70}, {"order": "spins opposed in all of the Mn1–V pairs at 2.74 Å, half of the Mn1–Mn2 pairs at 2.75 Å, none of the Mn2–Mn2 pairs at 3.18 Å and none of the Mn1–Mn1 pairs at 3.98 Å", "energy_meV_per_magnetic_atom": -61}, {"order": "parallel spins (0.9 μB on V)", "energy_meV_per_magnetic_atom": 0}]}, "structure": {"cell": {"a": 3.563, "b": 6.868, "c": 5.994}, "sites": [["V", "2a", 0, 0.0779, 0], ["Mn", "2a", 0, 0.3097, 0.3953], ["Mn", "2b", 0.5, 0.4231, 0.0623], ["Ni", "2b", 0.5, 0.1801, 0.6742], ["P", "2a", 0, 0.3718, 0.7697], ["P", "2b", 0.5, 0.1224, 0.2967]], "relaxed_in": "r²SCAN", "starting_structure": "a calculated one, made by putting other elements into a structure from the Materials Project or the Crystallography Open Database and relaxing it with the learned potential PET-OMat"}, "ground_state": {"method": "r²SCAN", "program": "dft", "energy_above_hull_meV_per_atom": 16}, "notes_on_the_results": {"notes": ["By their coarse meshes of k-points, the list's energies can be several meV off.", "Spins are opposed in all of the Mn1–V pairs at 2.74 Å and in half of the Mn1–Mn2 pairs at 2.75 Å.", "This is the lowest state found from 42 collinear starts. The list's distances and energies, per V or Mn atom, are from rougher runs with fewer k-points, on one structure close to the final one. With the two compared states relaxed and with the full k-points, this state lies 32 meV per V or Mn atom below the state whose large Mn spins are parallel. The order that is lowest in the list ends 1.1 meV per V or Mn atom above this one. The list leaves out further states, from −57 up.", "By our own fit to the orders' energies, the couplings compete. So a non-collinear order, which this search leaves out, may be lower.", "In its magnetic order, a distortion strains the crystal by up to 0.4% and shifts atoms by up to 0.04 Å, which is averaged out in the structure that is given.", "The ground state's bands, in r²SCAN, touch or overlap only slightly, and that functional can close a real gap."]}}